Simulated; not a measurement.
{"formula": "GeSiO4", "space_group": "I-4", "property": "phonon spectrum", "method": {"name": "harmonic phonons by finite displacements in r²SCAN", "program": "The DFT code for the forces and phonopy 4.13 for the interpolation, with our own scripts for the force constants and sums", "known_error": "In our tests of r²SCAN on insulators without moments, the highest optical frequency at Γ, without any longitudinal shift, was typically 1.3% from the measured one (91 crystals) and the entropy at 298 K 1.2% (62), with nine in ten within about 6 and 4%, but one soft polar mode was 30% too low."}, "notes": ["The force constants are from frozen waves at 10 distinct wavevectors, on a superlattice that is at least 14 Å across.", "The LO–TO splitting is from Born charges and ε∞ found by perturbation theory with r²SCAN.", "The optical frequencies at Γ are without the shift of the longitudinal modes.", "The sums over the modes are given whether or not the crystal survives to each temperature, and leave out anharmonicity and thermal expansion.", "An instability between the calculated wavevectors could be missed, as could a weak one to a uniform strain.", "The Debye temperature is that of a Debye spectrum with the same mean frequency, and can lie far from the usual one, which rests on the sound waves.", "The dispersion's lines are in the reciprocal axes of the conventional cell, and run from Γ up to the wave that doubles the primitive cell. A point with * is interpolated, which is least sure for the lowest branches, and can make a real mode imaginary. At ζ = 0 the longitudinal modes have their shift for that direction.", "Wavevectors q are in the reciprocal axes of the conventional cell.", "The remaining notes are on the crystal's structure and ground state.", "The gap in r²SCAN is typically 20 to 30% too narrow, by our tests."], "values": {"has_imaginary_modes": false, "highest_frequency_cm-1": 1116, "optical_frequencies_at_gamma_cm-1": [154, 154, 321, 327, 368, 368, 396, 428, 634, 664, 664, 975, 995, 995, 1030], "highest_longitudinal_frequency_at_gamma_cm-1": 1115, "frequencies_at_zone_boundary_cm-1": {"q = (0, 0, 1)": [45, 45, 208, 230, 230, 263, 320, 320, 350, 399, 496, 597, 693, 693, 995, 995, 1035, 1110], "q = (1/2, 0, 1/2)": [49, 50, 183, 193, 220, 264, 303, 348, 353, 423, 455, 635, 656, 696, 980, 995, 1034, 1106], "q = (1/2, 1/2, 0)": [96, 97, 185, 198, 232, 234, 302, 328, 352, 422, 500, 619, 664, 688, 978, 990, 1036, 1116]}, "dispersion_cm-1": {"(ζ, 0, 0)": {"ζ = 0": [0, 0, 0, 154, 160, 321, 327, 368, 396, 405, 428, 634, 664, 688, 975, 995, 1030, 1115], "ζ = 1/4*": [36, 55, 79, 166, 175, 299, 325, 361, 376, 425, 435, 640, 653, 694, 975, 996, 1033, 1112], "ζ = 1/2": [47, 117, 150, 193, 206, 244, 326, 345, 361, 421, 464, 620, 663, 702, 981, 995, 1035, 1108], "ζ = 3/4*": [51, 118, 175, 206, 225, 264, 318, 329, 352, 409, 488, 598, 684, 701, 990, 995, 1034, 1109], "ζ = 1": [45, 45, 208, 230, 230, 263, 320, 320, 350, 399, 496, 597, 693, 693, 995, 995, 1035, 1110]}, "(ζ, ζ, 0)": {"ζ = 0": [0, 0, 0, 154, 160, 321, 327, 368, 396, 405, 428, 634, 664, 688, 975, 995, 1030, 1115], "ζ = 1/8*": [35, 45, 48, 159, 170, 314, 321, 362, 383, 419, 437, 636, 659, 689, 975, 994, 1031, 1115], "ζ = 1/4": [72, 77, 92, 175, 195, 293, 307, 353, 370, 421, 465, 640, 649, 690, 976, 992, 1034, 1115], "ζ = 3/8*": [92, 93, 142, 203, 216, 262, 295, 344, 356, 421, 489, 627, 658, 690, 977, 990, 1036, 1116], "ζ = 1/2": [96, 97, 185, 198, 232, 234, 302, 328, 352, 422, 500, 619, 664, 688, 978, 990, 1036, 1116]}, "(0, 0, ζ)": {"ζ = 0": [0, 0, 0, 154, 154, 327, 368, 368, 369, 396, 455, 634, 664, 664, 995, 995, 1030, 1108], "ζ = 1/4*": [28, 28, 55, 162, 162, 327, 360, 363, 363, 401, 460, 629, 668, 668, 995, 995, 1031, 1108], "ζ = 1/2": [43, 43, 113, 186, 186, 319, 348, 348, 350, 402, 473, 617, 679, 679, 995, 995, 1032, 1109], "ζ = 3/4*": [45, 45, 172, 215, 215, 290, 330, 330, 349, 400, 489, 603, 689, 689, 995, 995, 1034, 1109], "ζ = 1": [45, 45, 208, 230, 230, 263, 320, 320, 350, 399, 496, 597, 693, 693, 995, 995, 1035, 1110]}}, "density_of_states": {"bin_width_cm-1": 100, "percent_of_modes": [9, 13, 11, 16, 11, 0, 16, 0, 0, 11, 6, 6]}, "mean_frequency_cm-1": 499, "mean_frequency_by_element_cm-1": {"Ge": 307, "Si": 599, "O": 522}, "debye_temperature_of_the_mean_frequency_K": 957, "widest_gap_cm-1": 271, "branch_groups": [{"branches": 11, "range_cm-1": [0, 500], "kinetic_energy_percent": {"O": 67, "Ge": 22, "Si": 10}}, {"branches": 3, "range_cm-1": [595, 703], "kinetic_energy_percent": {"O": 48, "Si": 37, "Ge": 16}}, {"branches": 2, "range_cm-1": [974, 996], "kinetic_energy_percent": {"O": 74, "Si": 24}}, {"branches": 1, "range_cm-1": [1030, 1036], "kinetic_energy_percent": {"O": 95}}, {"branches": 1, "range_cm-1": [1106, 1116], "kinetic_energy_percent": {"O": 73, "Si": 26}}], "zero_point_energy_meV_per_atom": 92.8, "vibrational_free_energy_meV_per_atom": {"50 K": 93, "100 K": 91, "200 K": 83, "298 K": 69, "600 K": -4, "1000 K": -152}, "vibrational_entropy_J_per_K_mol_atoms": {"50 K": 1.4, "100 K": 4.4, "200 K": 10.7, "298 K": 16.3, "600 K": 29.6, "1000 K": 41.1}, "isochoric_heat_capacity_J_per_K_mol_atoms": {"50 K": 2.6, "100 K": 6.4, "200 K": 12.2, "298 K": 16.0, "600 K": 21.4, "1000 K": 23.5}, "isochoric_specific_heat_at_298_K_J_per_g_K": 0.581, "mean_on_site_force_constant_N_per_m": {"Ge": 646, "Si": 759, "O": 367}, "rms_displacement_along_one_axis_at_298_K_Å": {"Ge": 0.088, "Si": 0.088, "O": 0.115}, "rms_displacement_along_one_axis_at_0_K_Å": {"Ge": 0.039, "Si": 0.044, "O": 0.061}, "rms_displacement_by_axis_at_298_K_Å": {"Ge": {"c": 0.088, "perpendicular to c": 0.087}, "Si": {"c": 0.087, "perpendicular to c": 0.088}, "O": {"c": 0.123, "perpendicular to c": 0.11}}}, "structure": {"cell": {"a": 4.96, "c": 7.441}, "sites": [["Ge", "2a", 0, 0, 0], ["Si", "2c", 0, 0.5, 0.25], ["O", "8g", 0.1294, 0.2606, 0.1294]], "relaxed_in": "r²SCAN", "starting_structure": "a calculated one from the Alexandria database"}, "ground_state": {"method": "r²SCAN", "program": "dft", "energy_above_hull_meV_per_atom": 50, "magnetic_order": "none"}, "notes_on_the_results": {"notes": ["The zone's boundary is listed only where a wave doubles the cell. The softest mode there has 65% of its kinetic energy on O and 25% on Ge. O moves furthest."]}, "run_times": {"this_property": ["r²SCAN single point, 100 runs: from 9 s (6 atoms, 128 k-points) to 62 s (24 atoms, 32 k-points) on 4 vCPUs, summing to 45 min.", "r²SCAN DFPT permittivity and Born charges with their ground state (6 atoms, 5×5×5 k-mesh): 30 s on 4 vCPUs (AMD EPYC).", "phonopy, phonon spectrum and thermal properties from given force constants (6 atoms): 3 s on 4 vCPUs (AMD EPYC).", "phonopy, phonon density of states from given force constants (6 atoms): 2 s on 4 vCPUs (AMD EPYC).", "phonopy, phonon dispersion from given force constants (6 atoms): 2 s on 4 vCPUs (AMD EPYC).", "Together these used 3.0 vCPU-hours."]}}